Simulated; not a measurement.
{"title": "Selective deposition: HfCl₄ [hafnium tetrachloride] on a layer of the inhibitor ethanedithiol [1,2-ethanedithiol] on amorphous Si₃N₄ with 4.3 NH₂ and 4.3 NH per nm²", "layer": {"each_molecule_binds_by": "ethanedithiol + NH₂* → C₂H₅S₂* + NH₃", "molecules_in_the_full_cell": 4, "molecules_per_nm2": 3.4, "note": "The layer is taken as given here, whether or not it would form and last at a process's temperature."}, "notation": "A star marks what is bound to the surface, and an inhibitor's group is written as its formula in square brackets.", "series": [{"series": "Selective deposition: HfCl₄ [hafnium tetrachloride] on a layer of ethanedithiol [1,2-ethanedithiol] on each surface", "what_changes": "the surface"}, {"series": "Selective deposition: each precursor on a layer of ethanedithiol [1,2-ethanedithiol] on amorphous Si₃N₄ with 4.3 NH₂ and 4.3 NH per nm²", "what_changes": "the precursor"}, {"series": "Selective deposition: HfCl₄ [hafnium tetrachloride] on a layer of each inhibitor on amorphous Si₃N₄ with 4.3 NH₂ and 4.3 NH per nm²", "what_changes": "the inhibitor"}], "method": {"slab": "The slab was cut from a glass that learned NEP potentials quenched from the melt, and that r²SCAN+rVV10 relaxed to zero stress. Its lower part is held, and the cut bonds there are capped with H. The learned PET-MAD-S 1.6 annealed both the glass and the slab's top, and r²SCAN+rVV10 then chose among several forms. Learned potentials proposed the layer's packing. For this record DFT relaxed all but the 39 held atoms of the slab's 129 (Si₃₁C₈H₄₀N₄₂S₈), in a periodic cell of 10.73 by 10.87 Å at 87° (1.16 nm²) that is 27.5 Å high. Those atoms and that height are the full layer's.", "dft": "Plane-wave PAW DFT, with a cutoff of 510 eV (around which the plane waves fade out), the Γ point alone, Gaussian smearing of 0.01 eV and a dipole correction. Each gas is one molecule in a box, at the same cutoff. Structures were converged on r²SCAN+rVV10's own forces, to 0.05 eV/Å, or at worst 0.1, unless a doubt says otherwise, by our optimiser, in which a learned potential only chooses the next point. Each energy is then a single point with a search for lower electronic states, magnetic ones included. The values in HSE06-D3(BJ), optB88-vdW, rev-vdW-DF2 and ωB97M-V are such single points on r²SCAN+rVV10's structures, and not those methods' own minima or saddles.", "search": "The structures were proposed by the potential PET-MAD (PET-MAD-S 1.6, learned from r²SCAN without spin), with D3(BJ) added. For binding, the whole precursor was dropped on the layer from up to 32 starts, and the lowest were briefly annealed with the layer. A reaction's own start counts as bound too, unless the potential's way in to it has a hump that would hinder it. A lower start behind such a hump is noted, or listed as a reaction if it binds by over 1.8 eV. Each search's energies count from the lowest, in DFT, of a few forms of the layer alone, among them any lower one that it had itself made. These reactions were searched, unless a note says otherwise: the sort that is fastest on the clean face and up to two others, at the roomiest places that the layer leaves, and the likeliest of a few sorts of attack on the inhibitor. For each, the precursor was lowered into the layer from up to 32 starts, held with its bonds half made, and annealed. The lowest structures were climbed to saddles, or scanned along those bonds. Where the top was low, the precursor was also drawn back out by stages, to look for a higher point on its way in. DFT then converged the best path's top and its products, but didn't follow the path between them. A saddle has a negative curvature in DFT along the reacting bonds, and may have soft unstable motions besides. Where none was reached, the top is a structure that springs held, without the springs' energy, which can lie above or below the true saddle. Where the way in has a top too, the values are for the one whose free energy at 500 K is estimated to be higher, and each rate takes whichever is higher by its own method and temperature. A second learned potential also annealed some of the best structures, and its structure is used where DFT found that clearly lower. A lower pose or path, or another reaction altogether, may exist.", "states": "All of these are r²SCAN+rVV10's, unless a key names another method. An atom's number is its place in the cell, and a bonded neighbour is any atom within about 1.3 times the sum of the covalent radii, which at a saddle can be a mere contact. Energies count from the surface before the step, with any arriving gas far away. A slab's gap and edges are those of the whole thin slab at its k-points, surface states and underside included, so they aren't the material's own. The dipole is the whole cell's, and is positive where its positive end is on top. The room above a site is the mean distance to the inhibitors' nearest heavy atom from points 1.5, 3 and 4.5 Å above it, each counted up to 6 Å. Positions are those of the precursor and the atoms that hold it, with the vacuum along +z.", "rates": "Rates are by transition-state theory, from each named method's energies on r²SCAN+rVV10's structures, with a value for each temperature. The spread is the range of the methods' logarithms. rev-vdW-DF2 and optB88-vdW are close kin, so their agreement shows little. Gases are ideal, with their translation, rigid rotation, symmetry number and spin. Calculated vibrations are r²SCAN+rVV10's harmonic ones, of the whole molecule and of the surface's light atoms that it engages. A small imaginary one counts as real, and any under 50 cm⁻¹ is raised to that. Vibrations from the clean face are r²SCAN+rVV10's harmonic ones for the same sort of state without the inhibitor, so they leave out any entropy that crowding takes. Estimated vibrations come from a rule of ours, which turns a gas's rigid motions into soft vibrations and is fitted to calculated ones, so their prefactors are only typical ones. On 919 calculated states, most of them outside that fit, it misses the free energy's thermal part by 12% on average (about 13-fold in a rate at 280 °C), and by far more with bulky ligands, so it's shifted to match a like calculated state where there is one. Every site is taken to cover 0.2 nm², to match the calculated one, to ignore its neighbours and to trap each molecule that strikes it while it's empty. Desorption follows from that by detailed balance. “At once” marks a constant over kT/h, about 10¹³ s⁻¹, where this theory fails and no spread is given. A reaction's rate is how fast an unreacted site is converted for good, if that were its only reaction. A product can fall back until its by-product leaves, or until a further step uses it up, which is assumed to take a second. Only the time that a site spends unreacted is counted, so a rate can exceed that step's. The rate includes the wait for a molecule, so it can't exceed the collisions, and methods that all reach that limit may still differ on the barrier. Tunnelling, other conformers and a weakly bound molecule's free gliding are left out, so the spread isn't the whole error. These are single steps on an ideal face, and not rates of growth."}, "known_errors": ["This method's transition states missed our check against measurements: r²SCAN+rVV10 put 18 of 19, mostly of small molecules on silicon and metals, lower against the gas than experiments do, and was off by 0.38 eV on average (76% of their mean size, or 3.7 decades in a rate at 250 °C), and rev-vdW-DF2 by 0.30 eV (59%). A second check judged r²SCAN+rVV10's mean errors by pass marks that we fixed beforehand. Its measurements are mostly of small molecules, and its desorptions mostly of weakly bound ones, near 200 K. The 55 free-energy barriers to desorption from metals were 22% off, mostly too high, which passes, but is no better than guessing one value for all (rev-vdW-DF2 was 30% off, mostly too low, and misses). Without Au and Ag r²SCAN+rVV10's error is 32%, which would miss. The 31 on bare oxides and graphite were 18% off, which passes (rev-vdW-DF2 was 29% off, and misses). The 20 prefactors of desorption were 1.5 decades off, mostly too high, which only just passes, but is no better than guessing one value for all. The 16 free-energy barriers to a first reaction on metals were 26% off, mostly too low, which misses (rev-vdW-DF2 was 26% off, mostly too low, and misses). The 14 free-energy barriers to a layer's decomposition on metals were 51% off, mostly too high, which misses, and is no better than guessing one value for all (rev-vdW-DF2 was 50% off, and misses). The worst was four times too high, in a perfect layer that left its fragments no free site, and 3 more layers gave no value. The 10 chances that a precursor reacts at a collision were 4.2 decades off, too high in 8, which misses, and is no better than guessing one value for all (rev-vdW-DF2 was 4.0 decades off, too high in 8, and misses). About half of those references are our estimates from the dose that saturates a face, whereas the calculation is for its best site. The 12 chances that H₂ or CH₄ reacts at a collision with a metal were 1.6 decades off, too high in 12, which passes (rev-vdW-DF2 was 1.0 decades off, too high in 10, and passes). The 43 full layers' densities were 27% off, which misses. On metals the outcome was right for 42 of 43 molecules that react on heating, and 18 of 27 that leave whole, which misses. Another 5 of its slowest cases hadn't ended. No rate was checked for a precursor of Mo, Ru or Hf, on a native oxide, or for any precursor on a layer.", "The layer is one packing in a small periodic cell, on an ideal slab, and a missing molecule repeats in every cell. A real layer has a range of gaps, and boundaries and dirt, and can spread aside to make room. A co-reactant can also change it, as by hydrolysing a silane's remaining ligands. So these numbers don't say whether a real film grows. No barrier in a layer has been checked against a measurement.", "Forty cases on layers were searched again, from another seed and with twice the effort. In r²SCAN+rVV10, 76 bound states moved by 0.06 eV on average (5% of the binding), and three were lower by 0.2 to 0.9 eV. 126 reactions' tops moved by 0.15 eV (13% of their mean distance from the gas's level): 12 were lower by 0.2 to 1.3 eV, and 14 higher by 0.2 to 1.0. So the fastest rate at 250 °C moved over a hundredfold on 17 of 75 faces. Both searches share their potentials and their rules for sites, and can miss the same path.", "Outside the rates, energies are electronic ones, extrapolated to no smearing, with no zero-point, thermal or entropy terms and no spin–orbit coupling. They hold for this slab and coverage, and the slab's size wasn't varied for this case.", "These are calculated steps on ideal slabs, and no forecast of whether or where a film grows, even where the methods agree. A rule that we built on such steps called 22 of 50 published cases of selective deposition rightly (44%), where always saying “no selectivity” gets 25.", "The Si₃N₄ slab isn't in its lowest form. The values here count from the slab as it was prepared, unless they say otherwise."], "doubts": ["This is one patch of 1.2 nm² of one glass, whose sites differ from each other and from other patches'. Its top has tetrahedra that share an edge, which may be unusually reactive."], "on_the_full_layer": {"the_layer_alone": {"room_above_the_roomiest_site_Å": 2.9, "gap_eV": {"r²SCAN+rVV10": 3.81, "HSE06-D3(BJ)": 4.63}, "band_edges_from_the_vacuum_eV": {"r²SCAN+rVV10": {"highest_filled": -5.97, "lowest_empty": -2.17}, "HSE06-D3(BJ)": {"highest_filled": -6.51, "lowest_empty": -1.87}}, "dipole_e_Å": -0.51}, "binding": {"value": {"quantity": "adsorption energy of the whole precursor, which is negative where it binds", "eV": {"r²SCAN+rVV10": -1.26, "HSE06-D3(BJ)": -1.33, "optB88-vdW": -1.26, "rev-vdW-DF2": -1.08, "ωB97M-V": -1.31}, "agreement": "The slab's 5 methods with dispersion agree on the sign, and span 0.25 eV, or 20% of r²SCAN+rVV10's value."}, "held_by": "bonding of its Hf to an inhibitor's S", "shortest_distances_Å": {"its Hf to an inhibitor's S": 2.81}, "height_of_its_Hf_above_the_undisturbed_layer's_highest_heavy_atom_Å": 1.4, "bader_charge_of_the_bound_molecule_e": -0.14, "notes_on_the_results": {"doubts": ["The search met a form of the layer that lies 0.21 eV below the one that it was given, and its energies count from that."]}}, "reactions": [{"sort": "exchange of its Cl with the face's N–H", "equation": "N–H* + HfCl₄ → N–HfCl₃* + HCl"}, {"sort": "an attack at the inhibitor's own S–H", "equation": "[C₂H₄S₂]H* + HfCl₄ → [C₂H₄S₂]HfCl₃* + HCl", "outcome": "DFT converged a saddle, which in the learned potential leads from the whole precursor to the products. On the way in between the inhibitors, the potential found no hump that lay above both its own top of the reaction and a level 1.1 eV under the gas.", "values": [{"quantity": "energy of the saddle, from the layer and the gas apart", "eV": {"r²SCAN+rVV10": -0.12, "HSE06-D3(BJ)": -0.26, "optB88-vdW": -0.2, "rev-vdW-DF2": -0.04, "ωB97M-V": -0.13}, "agreement": "The slab's 5 methods with dispersion agree on the sign, and span 0.22 eV, or 183% of r²SCAN+rVV10's value."}, {"quantity": "barrier, from the bound precursor to the saddle", "eV": {"r²SCAN+rVV10": 1.13, "HSE06-D3(BJ)": 1.07, "optB88-vdW": 1.06, "rev-vdW-DF2": 1.05, "ωB97M-V": 1.19}, "agreement": "The slab's 5 methods with dispersion span 0.14 eV, or 12% of r²SCAN+rVV10's value."}, {"quantity": "reaction energy with all the products on the surface, from the layer and the gas apart", "eV": {"r²SCAN+rVV10": -0.15, "HSE06-D3(BJ)": -0.32, "optB88-vdW": -0.24, "rev-vdW-DF2": -0.09, "ωB97M-V": -0.15}, "agreement": "The slab's 5 methods with dispersion agree on the sign, and span 0.23 eV, or 153% of r²SCAN+rVV10's value."}, {"quantity": "reaction energy with its last product in the gas, from the layer and the gas apart", "eV": {"r²SCAN+rVV10": 0.06, "HSE06-D3(BJ)": -0.1, "optB88-vdW": -0.01, "rev-vdW-DF2": 0.1, "ωB97M-V": 0.03}, "agreement": "The slab's 5 methods with dispersion disagree on the sign, and span 0.20 eV, about a value near zero."}], "states": [{"state": "the reaction's top", "energy_eV": -0.12, "lengths_Å": {"H102–Cl131": 1.34, "Hf130–S97": 2.5, "S97–H102": 2.1, "Hf130–Cl131": 3.7}, "height_of_its_Hf_above_the_undisturbed_layer's_highest_heavy_atom_Å": 0.9, "bonded_neighbours_Å": {"S97": "C96 1.84, Hf130 2.50", "H102": "Cl131 1.34", "Hf130": "Cl132 2.32, Cl133 2.32, Cl134 2.33, S97 2.50, S115 2.81", "Cl131": "H102 1.34"}, "bader_charges_e": {"S97": -0.6, "H102": 0.34, "Hf130": 2.35, "Cl131": -0.42}, "gap_eV": {"r²SCAN+rVV10": 2.69, "HSE06-D3(BJ)": 3.56}, "dipole_e_Å": -0.75}, {"state": "the products on the surface", "energy_eV": -0.15, "lengths_Å": {"H102–Cl131": 1.29, "Hf130–S97": 2.39, "S97–H102": 6.16, "Hf130–Cl131": 5.62}, "height_of_its_Hf_above_the_undisturbed_layer's_highest_heavy_atom_Å": 0.8, "bonded_neighbours_Å": {"S97": "C96 1.85, Hf130 2.39", "H102": "Cl131 1.29", "Hf130": "Cl134 2.33, Cl133 2.36, Cl132 2.38, S97 2.39, S115 2.74", "Cl131": "H102 1.29"}, "bader_charges_e": {"S97": -0.59, "H102": 0.32, "Hf130": 2.34, "Cl131": -0.32}, "gap_eV": {"r²SCAN+rVV10": 2.77, "HSE06-D3(BJ)": 3.66}, "dipole_e_Å": -0.65}, {"state": "the surface without what leaves", "energy_eV": 0.06, "lengths_Å": {"Hf130–S97": 2.4}, "height_of_its_Hf_above_the_undisturbed_layer's_highest_heavy_atom_Å": 0.8, "bonded_neighbours_Å": {"S97": "C96 1.85, Hf130 2.40", "Hf130": "Cl134 2.33, Cl132 2.36, Cl133 2.36, S97 2.40, S115 2.75"}, "bader_charges_e": {"S97": -0.59, "Hf130": 2.34}, "gap_eV": {"r²SCAN+rVV10": 2.87, "HSE06-D3(BJ)": 3.76}, "dipole_e_Å": -0.63}], "positions_Å": {"the reaction's top": "C96 3.61 5.87 15.91; S97 3.47 7.71 15.96; H102 1.71 8.15 17.01; S115 4.15 10.88 16.71; Hf130 4.54 8.46 18.08; Cl131 0.85 8.65 17.91; Cl132 6.83 8.72 17.87; Cl133 3.78 9.77 19.85; Cl134 4.44 6.34 19.05"}, "notes_on_the_results": {"doubts": ["The search met a form of the layer that lies 0.21 eV below the one that it was given, and its energies count from that."]}}], "rates": {"celsius": [150, 250, 350], "gas_pressure_Pa": 10, "log10_collisions_with_a_site_per_second": [4.2, 4.1, 4.1], "the_whole_molecule": {"vibrations": "estimated", "entropy_of_adsorption_J_per_mol_K_at_250_C_and_1_bar": -183, "desorption": {"log10_prefactor_per_second_at_250_C": 17.4, "arrhenius_activation_energy_eV_at_250_C": {"r²SCAN+rVV10": 1.17, "rev-vdW-DF2": 1.0, "optB88-vdW": 1.18, "HSE06-D3(BJ)": 1.24, "ωB97M-V": 1.23}, "log10_rate_constant_per_second": {"r²SCAN+rVV10": [3.4, 6.1, 7.9], "rev-vdW-DF2": [5.5, 7.8, 9.4], "optB88-vdW": [3.4, 6.1, 7.9], "HSE06-D3(BJ)": [2.6, 5.4, 7.4], "ωB97M-V": [2.8, 5.6, 7.5], "spread": [2.9, 2.4, 2.0]}}, "log10_share_of_sites_taken_if_it_did_not_react": {"r²SCAN+rVV10": [-0.1, -2.0, -3.9], "rev-vdW-DF2": [-1.4, -3.7, -5.3], "optB88-vdW": [-0.1, -2.0, -3.8], "HSE06-D3(BJ)": [0.0, -1.4, -3.3], "ωB97M-V": [0.0, -1.5, -3.4], "spread": [1.4, 2.3, 2.0]}}, "reactions": [{"equation": "N–H* + HfCl₄ → N–HfCl₃* + HCl"}, {"equation": "[C₂H₄S₂]H* + HfCl₄ → [C₂H₄S₂]HfCl₃* + HCl, where the inhibitor's group is in square brackets", "vibrations": "calculated and estimated", "over_its_transition_state_from_the_bound_molecule": {"log10_prefactor_per_second_at_250_C": 13.1, "arrhenius_activation_energy_eV_at_250_C": {"r²SCAN+rVV10": 1.12, "rev-vdW-DF2": 1.04, "optB88-vdW": 1.05, "HSE06-D3(BJ)": 1.06, "ωB97M-V": 1.18}, "log10_rate_constant_per_second": {"r²SCAN+rVV10": [-0.3, 2.3, 4.0], "rev-vdW-DF2": [0.8, 3.1, 4.7], "optB88-vdW": [0.6, 3.0, 4.6], "HSE06-D3(BJ)": [0.5, 2.9, 4.5], "ωB97M-V": [-0.9, 1.8, 3.6], "spread": [1.7, 1.3, 1.1]}}, "log10_reverse_rate_constant_per_second": {"r²SCAN+rVV10": [12.4, 12.5, 12.6], "rev-vdW-DF2": [12.1, 12.2, 12.4], "optB88-vdW": [12.2, 12.4, 12.5], "HSE06-D3(BJ)": [11.9, 12.2, 12.3], "ωB97M-V": [12.4, 12.5, 12.6], "spread": [0.5, 0.3, 0.3]}, "desorption_of_its_by_product": "at once", "log10_chance_that_a_colliding_molecule_reacts_before_it_leaves": {"r²SCAN+rVV10": [-3.7, -3.9, -3.9], "rev-vdW-DF2": [-4.8, -4.7, -4.6], "optB88-vdW": [-2.8, -3.1, -3.3], "HSE06-D3(BJ)": [-2.1, -2.6, -2.8], "ωB97M-V": [-3.7, -3.8, -3.9], "spread": [2.7, 2.1, 1.8]}, "log10_rate_per_site_per_second_if_it_were_the_only_reaction": {"r²SCAN+rVV10": [-0.4, 0.2, 0.1], "rev-vdW-DF2": [-0.6, -0.6, -0.6], "optB88-vdW": [0.5, 1.0, 0.8], "HSE06-D3(BJ)": [0.4, 1.5, 1.2], "ωB97M-V": [-0.9, 0.3, 0.2], "spread": [1.4, 2.1, 1.8]}}]}}, "on_the_layer_with_one_molecule_missing": {"the_layer_alone": {"room_above_the_roomiest_site_Å": 3.9, "gap_eV": {"r²SCAN+rVV10": 4.1, "HSE06-D3(BJ)": 4.98}, "band_edges_from_the_vacuum_eV": {"r²SCAN+rVV10": {"highest_filled": -5.93, "lowest_empty": -1.83}, "HSE06-D3(BJ)": {"highest_filled": -6.52, "lowest_empty": -1.54}}, "dipole_e_Å": -0.41}, "binding": {"value": {"quantity": "adsorption energy of the whole precursor, which is negative where it binds", "eV": {"r²SCAN+rVV10": -1.23, "HSE06-D3(BJ)": -1.55, "optB88-vdW": -1.25, "rev-vdW-DF2": -1.03, "ωB97M-V": -1.48}, "agreement": "The slab's 5 methods with dispersion agree on the sign, and span 0.52 eV, or 42% of r²SCAN+rVV10's value."}, "held_by": "bonding of its Hf to the face's N, bonding of its Hf to an inhibitor's S, hydrogen bonding of its Cl to the face's H and hydrogen bonding of its Cl to an inhibitor's H", "shortest_distances_Å": {"its Cl to the face's H": 2.25, "its Hf to an inhibitor's S": 2.71, "its Hf to the face's N": 2.38}, "height_of_its_Hf_above_the_undisturbed_layer's_highest_heavy_atom_Å": -1.4, "bader_charge_of_the_bound_molecule_e": -0.16, "notes_on_the_results": {"doubts": ["The search met a form of the layer that lies 0.21 eV below the one that it was given, and its energies count from that."]}}, "reactions": [{"sort": "exchange of its Cl with the face's N–H", "equation": "N–H* + HfCl₄ → N–HfCl₃* + HCl", "outcome": "DFT converged a saddle, which in the learned potential leads from the whole precursor to the products. On the way in between the inhibitors, the potential found no hump that lay above both its own top of the reaction and a level 1.1 eV under the gas.", "doubts": ["Some of these results are doubtful; see the notes after them."], "values": [{"quantity": "energy of the saddle, from the layer and the gas apart", "eV": {"r²SCAN+rVV10": 0.39, "HSE06-D3(BJ)": 0.18, "optB88-vdW": 0.27, "rev-vdW-DF2": 0.49, "ωB97M-V": 0.31}, "agreement": "The slab's 5 methods with dispersion agree on the sign, and span 0.31 eV, or 79% of r²SCAN+rVV10's value."}, {"quantity": "barrier, from the bound precursor to the saddle", "eV": {"r²SCAN+rVV10": 1.63, "HSE06-D3(BJ)": 1.73, "optB88-vdW": 1.52, "rev-vdW-DF2": 1.51, "ωB97M-V": 1.8}, "agreement": "The slab's 5 methods with dispersion span 0.29 eV, or 18% of r²SCAN+rVV10's value."}, {"quantity": "that top less the same reaction's on the clean face, each from its own reactants apart, in its own cell and at its own best site, which needn't be the same one", "eV": {"r²SCAN+rVV10": 1.68, "HSE06-D3(BJ)": 1.68, "optB88-vdW": 1.5, "rev-vdW-DF2": 1.55, "ωB97M-V": 1.64}, "agreement": "The slab's 5 methods with dispersion agree on the sign, and span 0.18 eV, or 11% of r²SCAN+rVV10's value."}, {"quantity": "reaction energy with all the products on the surface, from the layer and the gas apart", "eV": {"r²SCAN+rVV10": 0.13, "HSE06-D3(BJ)": -0.08, "optB88-vdW": 0.04, "rev-vdW-DF2": 0.23, "ωB97M-V": 0.14}, "agreement": "The slab's 5 methods with dispersion disagree on the sign, and span 0.31 eV, or 238% of r²SCAN+rVV10's value."}, {"quantity": "reaction energy with its last product in the gas, from the layer and the gas apart", "eV": {"r²SCAN+rVV10": 0.31, "HSE06-D3(BJ)": 0.06, "optB88-vdW": 0.2, "rev-vdW-DF2": 0.36, "ωB97M-V": 0.18}, "agreement": "The slab's 5 methods with dispersion agree on the sign, and span 0.30 eV, or 97% of r²SCAN+rVV10's value."}], "states": [{"state": "the reaction's top", "energy_eV": 0.39, "lengths_Å": {"Hf124–N91": 2.15, "N91–H93": 1.93, "Hf124–Cl125": 3.88, "H93–Cl125": 1.34, "H93–N66": 4.77}, "height_of_its_Hf_above_the_undisturbed_layer's_highest_heavy_atom_Å": -1.2, "bonded_neighbours_Å": {"N66": "Si63 1.73, Si71 1.74, Si51 1.74", "N91": "H92 1.02, Si61 1.73, Hf124 2.15", "H93": "Cl125 1.34", "Hf124": "N91 2.15, Cl127 2.35, Cl128 2.37, Cl126 2.40, S106 2.70, S97 2.86", "Cl125": "H93 1.34"}, "bader_charges_e": {"N66": -2.4, "N91": -1.82, "H93": 0.36, "Hf124": 2.44, "Cl125": -0.41}, "gap_eV": {"r²SCAN+rVV10": 3.43, "HSE06-D3(BJ)": 4.31}, "dipole_e_Å": -0.99}, {"state": "the products on the surface", "energy_eV": 0.13, "lengths_Å": {"Hf124–N91": 2.14, "N91–H93": 3.17, "Hf124–Cl125": 3.99, "H93–Cl125": 1.75, "H93–N66": 5.74}, "height_of_its_Hf_above_the_undisturbed_layer's_highest_heavy_atom_Å": -1.3, "bonded_neighbours_Å": {"N66": "Si51 1.74, Si63 1.74, Si71 1.75", "N91": "H92 1.04, Si61 1.70, Hf124 2.14", "H93": "N68 1.13", "Hf124": "N91 2.14, Cl127 2.33, Cl128 2.37, Cl126 2.40, S106 2.72, S97 2.87", "Cl125": "none"}, "bader_charges_e": {"N66": -2.39, "N91": -1.83, "H93": 0.5, "Hf124": 2.44, "Cl125": -0.71}, "gap_eV": {"r²SCAN+rVV10": 3.27, "HSE06-D3(BJ)": 4.08}, "dipole_e_Å": -1.39}, {"state": "the surface without what leaves", "energy_eV": 0.31, "lengths_Å": {"Hf124–N91": 2.13}, "height_of_its_Hf_above_the_undisturbed_layer's_highest_heavy_atom_Å": -1.3, "bonded_neighbours_Å": {"N66": "Si63 1.74, Si71 1.74, Si51 1.75", "N91": "H92 1.02, Si61 1.71, Hf124 2.13", "Hf124": "N91 2.13, Cl128 2.37, Cl127 2.37, Cl126 2.41, S106 2.69, S97 2.78"}, "bader_charges_e": {"N66": -2.39, "N91": -1.79, "Hf124": 2.44}, "gap_eV": {"r²SCAN+rVV10": 3.46, "HSE06-D3(BJ)": 4.39}, "dipole_e_Å": -1.0}], "notes_on_the_results": {"doubts": ["Its saddle is so flat that the precursor's and the reacting atoms' vibrations show no unstable mode, so it may be only a shoulder.", "The search met a form of the layer that lies 0.21 eV below the one that it was given, and its energies count from that.", "Bonds that the equation doesn't show have changed in the products on the surface (N68–H93 formed), and its energy includes that."]}}, {"sort": "an attack at the inhibitor's own S–H", "equation": "[C₂H₄S₂]H* + HfCl₄ → [C₂H₄S₂]HfCl₃* + HCl", "outcome": "DFT converged a saddle, which in the learned potential leads from the whole precursor to the products. On the way in between the inhibitors, the potential found no hump that lay above both its own top of the reaction and a level 1.1 eV under the gas.", "values": [{"quantity": "energy of the saddle, from the layer and the gas apart", "eV": {"r²SCAN+rVV10": 0.19, "HSE06-D3(BJ)": 0.1, "optB88-vdW": 0.12, "rev-vdW-DF2": 0.28, "ωB97M-V": 0.24}, "agreement": "The slab's 5 methods with dispersion agree on the sign, and span 0.18 eV, or 95% of r²SCAN+rVV10's value."}, {"quantity": "barrier, from the bound precursor to the saddle", "eV": {"r²SCAN+rVV10": 1.42, "HSE06-D3(BJ)": 1.65, "optB88-vdW": 1.36, "rev-vdW-DF2": 1.31, "ωB97M-V": 1.72}, "agreement": "The slab's 5 methods with dispersion span 0.41 eV, or 29% of r²SCAN+rVV10's value."}, {"quantity": "reaction energy with all the products on the surface, from the layer and the gas apart", "eV": {"r²SCAN+rVV10": -0.15, "HSE06-D3(BJ)": -0.29, "optB88-vdW": -0.22, "rev-vdW-DF2": -0.03, "ωB97M-V": -0.17}, "agreement": "The slab's 5 methods with dispersion agree on the sign, and span 0.26 eV, or 173% of r²SCAN+rVV10's value."}, {"quantity": "reaction energy with its last product in the gas, from the layer and the gas apart", "eV": {"r²SCAN+rVV10": 0.44, "HSE06-D3(BJ)": 0.29, "optB88-vdW": 0.34, "rev-vdW-DF2": 0.45, "ωB97M-V": 0.4}, "agreement": "The slab's 5 methods with dispersion agree on the sign, and span 0.16 eV, or 36% of r²SCAN+rVV10's value."}], "states": [{"state": "the reaction's top", "energy_eV": 0.19, "lengths_Å": {"H114–Cl125": 1.37, "Hf124–S109": 2.45, "S109–H114": 1.97, "Hf124–Cl125": 3.24}, "height_of_its_Hf_above_the_undisturbed_layer's_highest_heavy_atom_Å": 1.2, "bonded_neighbours_Å": {"S109": "C108 1.85, Hf124 2.45", "H114": "Cl125 1.37", "Hf124": "Cl126 2.30, Cl128 2.30, Cl127 2.31, S109 2.45", "Cl125": "H114 1.37"}, "bader_charges_e": {"S109": -0.58, "H114": 0.34, "Hf124": 2.35, "Cl125": -0.46}, "gap_eV": {"r²SCAN+rVV10": 2.35, "HSE06-D3(BJ)": 3.32}, "dipole_e_Å": -0.4}, {"state": "the products on the surface", "energy_eV": -0.15, "lengths_Å": {"H114–Cl125": 1.31, "Hf124–S109": 2.42, "S109–H114": 2.27, "Hf124–Cl125": 5.63}, "height_of_its_Hf_above_the_undisturbed_layer's_highest_heavy_atom_Å": 0.8, "bonded_neighbours_Å": {"S109": "C108 1.85, Hf124 2.42", "H114": "Cl125 1.31", "Hf124": "Cl127 2.31, Cl126 2.34, Cl128 2.37, S109 2.42, S100 2.86", "Cl125": "H114 1.31"}, "bader_charges_e": {"S109": -0.6, "H114": 0.34, "Hf124": 2.35, "Cl125": -0.38}, "gap_eV": {"r²SCAN+rVV10": 2.64, "HSE06-D3(BJ)": 3.56}, "dipole_e_Å": -0.55}, {"state": "the surface without what leaves", "energy_eV": 0.44, "lengths_Å": {"Hf124–S109": 2.39}, "height_of_its_Hf_above_the_undisturbed_layer's_highest_heavy_atom_Å": 1.2, "bonded_neighbours_Å": {"S109": "C108 1.85, Hf124 2.39", "Hf124": "Cl128 2.30, Cl126 2.31, Cl127 2.32, S109 2.39"}, "bader_charges_e": {"S109": -0.6, "Hf124": 2.32}, "gap_eV": {"r²SCAN+rVV10": 2.61, "HSE06-D3(BJ)": 3.58}, "dipole_e_Å": -0.4}], "positions_Å": {"the reaction's top": "C108 3.33 1.21 15.98; S109 4.69 -0.03 16.16; H114 3.74 -1.69 15.67; Hf124 4.33 -1.16 18.31; Cl125 3.05 -2.86 15.86; Cl126 5.12 0.40 19.79; Cl127 2.18 -1.55 19.06; Cl128 5.78 -2.95 18.42"}, "notes_on_the_results": {"doubts": ["The search met a form of the layer that lies 0.21 eV below the one that it was given, and its energies count from that."]}}], "rates": {"celsius": [150, 250, 350], "gas_pressure_Pa": 10, "log10_collisions_with_a_site_per_second": [4.2, 4.1, 4.1], "the_whole_molecule": {"vibrations": "estimated", "entropy_of_adsorption_J_per_mol_K_at_250_C_and_1_bar": -182, "desorption": {"log10_prefactor_per_second_at_250_C": 17.4, "arrhenius_activation_energy_eV_at_250_C": {"r²SCAN+rVV10": 1.16, "rev-vdW-DF2": 0.96, "optB88-vdW": 1.18, "HSE06-D3(BJ)": 1.48, "ωB97M-V": 1.41}, "log10_rate_constant_per_second": {"r²SCAN+rVV10": [3.5, 6.2, 8.0], "rev-vdW-DF2": [6.0, 8.2, 9.7], "optB88-vdW": [3.4, 6.1, 7.9], "HSE06-D3(BJ)": [-0.2, 3.2, 5.4], "ωB97M-V": [0.6, 3.8, 6.0], "spread": [6.2, 5.0, 4.3]}}, "log10_share_of_sites_taken_if_it_did_not_react": {"r²SCAN+rVV10": [-0.1, -2.1, -3.9], "rev-vdW-DF2": [-1.8, -4.1, -5.6], "optB88-vdW": [-0.1, -2.0, -3.8], "HSE06-D3(BJ)": [0.0, 0.0, -1.4], "ωB97M-V": [0.0, -0.2, -1.9], "spread": [1.8, 4.1, 4.2]}}, "reactions": [{"equation": "N–H* + HfCl₄ → N–HfCl₃* + HCl", "vibrations": "from the clean face and estimated", "over_its_transition_state_from_the_bound_molecule": {"log10_prefactor_per_second_at_250_C": 11.7, "log10_rate_constant_per_second": {"r²SCAN+rVV10": [-6.7, -3.2, -0.8], "rev-vdW-DF2": [-5.3, -2.1, 0.1], "optB88-vdW": [-5.4, -2.2, 0.1], "HSE06-D3(BJ)": [-7.9, -4.1, -1.6], "ωB97M-V": [-8.7, -4.8, -2.2], "spread": [3.4, 2.7, 2.3]}}, "log10_rate_per_site_per_second_if_it_were_the_only_reaction": {"r²SCAN+rVV10": [-6.8, -5.3, -4.7], "rev-vdW-DF2": [-7.2, -6.2, -5.5], "optB88-vdW": [-5.5, -4.1, -3.7], "HSE06-D3(BJ)": [-7.9, -4.2, -3.0], "ωB97M-V": [-8.7, -5.0, -4.1], "spread": [3.2, 2.1, 2.5]}}, {"equation": "[C₂H₄S₂]H* + HfCl₄ → [C₂H₄S₂]HfCl₃* + HCl, where the inhibitor's group is in square brackets", "vibrations": "calculated and estimated", "over_its_transition_state_from_the_bound_molecule": {"log10_prefactor_per_second_at_250_C": 13.1, "arrhenius_activation_energy_eV_at_250_C": {"r²SCAN+rVV10": 1.41, "rev-vdW-DF2": 1.3, "optB88-vdW": 1.36, "HSE06-D3(BJ)": 1.64, "ωB97M-V": 1.71}, "log10_rate_constant_per_second": {"r²SCAN+rVV10": [-3.7, -0.5, 1.7], "rev-vdW-DF2": [-2.4, 0.6, 2.6], "optB88-vdW": [-3.0, 0.1, 2.2], "HSE06-D3(BJ)": [-6.4, -2.7, -0.1], "ωB97M-V": [-7.2, -3.4, -0.7], "spread": [4.8, 4.0, 3.3]}}, "log10_reverse_rate_constant_per_second": {"r²SCAN+rVV10": [9.1, 9.9, 10.6], "rev-vdW-DF2": [9.3, 10.1, 10.7], "optB88-vdW": [9.1, 9.9, 10.6], "HSE06-D3(BJ)": [8.4, 9.4, 10.1], "ωB97M-V": [8.2, 9.3, 10.0], "spread": [1.1, 0.8, 0.7]}, "desorption_of_its_by_product": {"log10_prefactor_per_second_at_250_C": 15.8, "arrhenius_activation_energy_eV_at_250_C": {"r²SCAN+rVV10": 0.53, "rev-vdW-DF2": 0.43, "optB88-vdW": 0.51, "HSE06-D3(BJ)": 0.53, "ωB97M-V": 0.51}, "log10_rate_constant_per_second": {"r²SCAN+rVV10": [9.5, 10.7, 11.5], "rev-vdW-DF2": [10.7, 11.7, 12.3], "optB88-vdW": [9.7, 10.9, 11.7], "HSE06-D3(BJ)": [9.5, 10.7, 11.5], "ωB97M-V": [9.7, 10.8, 11.6], "spread": [1.2, 1.0, 0.8]}}, "log10_chance_that_a_colliding_molecule_reacts_before_it_leaves": {"r²SCAN+rVV10": [-7.4, -6.8, -6.4], "rev-vdW-DF2": [-8.4, -7.6, -7.1], "optB88-vdW": [-6.5, -6.1, -5.7], "HSE06-D3(BJ)": [-6.2, -5.9, -5.6], "ωB97M-V": [-7.8, -7.2, -6.7], "spread": [2.2, 1.7, 1.5]}, "log10_rate_per_site_per_second_if_it_were_the_only_reaction": {"r²SCAN+rVV10": [-3.9, -2.7, -2.3], "rev-vdW-DF2": [-4.3, -3.5, -3.0], "optB88-vdW": [-3.2, -1.9, -1.7], "HSE06-D3(BJ)": [-6.4, -2.7, -1.5], "ωB97M-V": [-7.3, -3.5, -2.6], "spread": [4.1, 1.6, 1.5]}}]}, "notes_on_the_results": {"doubts": ["The precursor reacts much more slowly here than on the full layer. That layer's easiest path was tried here too, less the missing molecule, and did worse than there. A real gap has full layer around it, so this doesn't show that it blocks better."]}}, "run_times": ["annealing of the layer with the learned potential PET-MAD and D3(BJ), 2 runs (123 to 129 atoms): 1,057 to 1,089 s each on 16 vCPUs (AMD EPYC, Intel Xeon).", "search for the precursor's poses on the layer with the learned potential PET-MAD and D3(BJ), 2 runs (128 to 134 atoms): 675 to 703 s each on 16 vCPUs (AMD EPYC).", "search for the precursor's reaction in the layer with the learned potential PET-MAD and D3(BJ), 4 runs (128 to 134 atoms): 2,205 to 2,902 s each on 16 vCPUs (AMD EPYC, Intel Xeon).", "r²SCAN+rVV10 relaxation of a molecule in the DFT code, with the learned potential PET-MAD choosing the steps, 2 runs (2 to 5 atoms): 12 to 25 s each on 8 vCPUs (AMD EPYC).", "r²SCAN+rVV10 single point of a molecule in the DFT code, with a search for lower electronic states, 2 runs (2 to 5 atoms): 12 to 30 s each on 8 vCPUs (AMD EPYC).", "r²SCAN+rVV10 relaxation, with the learned potential PET-MAD choosing the steps, 23 runs (123 to 134 atoms): 17 to 117 s each on 16 vCPUs (AMD EPYC, Intel Xeon).", "anneals by molecular dynamics, and relaxations with a learned potential, and not DFT, 7 runs (128 to 134 atoms): 46 to 175 s each on one shared H100.", "r²SCAN+rVV10 single point, with a search for lower electronic states, 18 runs (123 to 134 atoms): 61 to 266 s each on 16 vCPUs (AMD EPYC, Intel Xeon).", "r²SCAN+rVV10 held relaxation, with the learned potential PET-MAD choosing the steps (134 atoms): 41 s on 16 vCPUs (AMD EPYC).", "r²SCAN+rVV10 search for a saddle in the DFT code, with the learned potential PET-MAD choosing the steps, 6 runs (128 to 134 atoms): 55 to 498 s each on 16 vCPUs (AMD EPYC, Intel Xeon).", "rev-vdW-DF2 single point, with a search for lower electronic states, 2 runs (123 to 129 atoms): 169 to 174 s each on 16 vCPUs (Intel Xeon).", "optB88-vdW single point, with a search for lower electronic states, 2 runs (123 to 129 atoms): 41 to 86 s each on 16 vCPUs (AMD EPYC, Intel Xeon).", "HSE06-D3(BJ) single point, with a search for lower electronic states, 2 runs (123 to 129 atoms): 132 to 187 s each on 16 vCPUs (AMD EPYC, Intel Xeon).", "ωB97M-V single point, with a search for lower electronic states, 2 runs (123 to 129 atoms): 1,320 to 1,837 s each on 16 vCPUs (Intel Xeon).", "rev-vdW-DF2 single point of a molecule in the DFT code, with a search for lower electronic states, 2 runs (2 to 5 atoms): 10 to 24 s each on 8 vCPUs (AMD EPYC).", "optB88-vdW single point of a molecule in the DFT code, with a search for lower electronic states, 2 runs (2 to 5 atoms): 10 to 24 s each on 8 vCPUs (AMD EPYC).", "HSE06-D3(BJ) single point of a molecule in the DFT code, with a search for lower electronic states, 2 runs (2 to 5 atoms): 10 to 21 s each on 8 vCPUs (AMD EPYC).", "ωB97M-V single point of a molecule in the DFT code, with a search for lower electronic states, 2 runs (2 to 5 atoms): 26 to 46 s each on 8 vCPUs (AMD EPYC).", "rev-vdW-DF2 single points on 6 structures in the DFT code, with a search for lower electronic states (134 atoms): 605 s on 16 vCPUs (Intel Xeon).", "optB88-vdW single points on 6 structures in the DFT code, with a search for lower electronic states (134 atoms): 288 s on 16 vCPUs (Intel Xeon).", "HSE06-D3(BJ) single points on 6 structures in the DFT code, with a search for lower electronic states (134 atoms): 2,640 s on 16 vCPUs (Intel Xeon).", "ωB97M-V single points on 6 structures in the DFT code, with a search for lower electronic states (134 atoms): 5,091 s on 16 vCPUs (Intel Xeon).", "r²SCAN+rVV10 force constants by finite differences in the DFT code, 6 runs (123 to 134 atoms): 86 to 926 s each on 16 vCPUs (AMD EPYC, Intel Xeon).", "r²SCAN+rVV10 force constants by finite differences in the DFT code (5 atoms): 136 s on 8 vCPUs (Intel Xeon).", "rev-vdW-DF2 single points on 7 structures in the DFT code, with a search for lower electronic states (128 atoms): 678 s on 16 vCPUs (AMD EPYC).", "optB88-vdW single points on 7 structures in the DFT code, with a search for lower electronic states (128 atoms): 349 s on 16 vCPUs (Intel Xeon).", "HSE06-D3(BJ) single points on 7 structures in the DFT code, with a search for lower electronic states (128 atoms): 2,591 s on 16 vCPUs (Intel Xeon).", "ωB97M-V single points on 7 structures in the DFT code, with a search for lower electronic states (128 atoms): 5,144 s on 16 vCPUs (AMD EPYC)."]}